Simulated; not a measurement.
{"formula": "Sc3Mg3IrGe2", "space_group": "P-62m", "property": "relaxed structure and formation energy", "method": {"name": "r²SCAN", "program": "dft", "known_error": "On alloys and other crystals with few anions or none in our tests, it missed measured formation enthalpies by 0.05 eV per atom and volumes by 1.5% on average. Its competing phases and elements may have used one too. Put on one zero, their energies agreed within 0.13 meV per atom in nine of ten, but about one magnetic run in fifty ended in another state."}, "notes": ["A learned potential took the relaxation's first steps, and DFT finished it. No distortion of lower symmetry was looked for, except any that an order of spins or orbitals brings, so the crystal may be unstable against one.", "The values with spin–orbit coupling rest on a further run, with no atom moved. All the others leave it out.", "The hull is built from a list of measured and predicted phases of these elements, in the same method. Most of those were relaxed by a learned potential and then loosely by DFT, which in a few left the potential's cell as it was.", "In our tests the cohesive energies of 22 transition metals missed by 0.4 eV per atom on average, and a compound carries its elements' errors in proportion.", "The states at the Fermi level are averaged over about 0.1 eV.", "The formation energy is relative to hcp Sc (ferromagnetic in r²SCAN, unlike the real metal; the moments lower that metal by about 40 meV per Sc atom), hcp Mg, fcc Ir and diamond Ge.", "Our list of phases has no other structure of this formula, so none was compared."], "values": {"formation_energy_eV_per_atom": -0.704, "energy_above_hull_meV_per_atom": 0, "cohesive_energy_eV_per_atom": 4.27, "band_gap_eV": 0.0, "states_at_fermi_level_per_eV_per_atom": 0.48, "unenhanced_sommerfeld_coefficient_mJ_per_K2_per_mol_of_atoms": 1.12, "density_g_per_cm3": 5.28, "volume_Å3_per_atom": 19.06, "magnetic_order": "none", "formation_energy_with_spin_orbit_eV_per_atom": -0.701, "band_gap_with_spin_orbit_eV": 0.0, "states_at_fermi_level_with_spin_orbit_per_eV_per_atom": 0.47, "dimensions_of_bonding": 3, "is_polar": false, "nearest_neighbours_Å": {"Mg–Ir": 2.66, "Mg–Ge": 2.69, "Sc–Ir": 2.84}, "neighbours": {"Sc": "1 Ir at 2.84 Å, 4 Ge at 2.94 Å, 6 Mg (2 at 3.17 and 4 at 3.21 Å) and 4 Sc at 3.65 Å", "Mg": "2 Ir at 2.66 Å, 2 Ge at 2.69 Å, 2 Mg at 2.93 Å and 6 Sc (2 at 3.17 and 4 at 3.21 Å)", "Ir": "6 Mg at 2.66 Å and 3 Sc at 2.84 Å", "Ge": "3 Mg at 2.69 Å and 6 Sc at 2.94 Å"}, "lowest_mixture_of_other_formulas": [{"formula": "Sc2MgGe2", "space_group": "P4/mbm", "share_of_atoms": 0.405, "formation_energy_eV_per_atom": -0.77, "structure_is_by_analogy": true}, {"formula": "Mg44Ir7", "space_group": "F-43m", "share_of_atoms": 0.292, "formation_energy_eV_per_atom": -0.228, "structure_is_from": "the Materials Project"}, {"formula": "Sc5Ge3", "space_group": "P6_3/mcm", "share_of_atoms": 0.161, "formation_energy_eV_per_atom": -0.919, "structure_is_from": "the Materials Project"}, {"formula": "ScIr", "space_group": "Pm-3m", "share_of_atoms": 0.142, "formation_energy_eV_per_atom": -1.122, "structure_is_from": "the Materials Project"}], "energy_above_that_mixture_meV_per_atom": -19}, "structure": {"cell": {"a": 6.957, "c": 4.093}, "sites": [["Sc", "3f", 0.4083, 0, 0], ["Mg", "3g", 0.7567, 0, 0.5], ["Ir", "1a", 0, 0, 0], ["Ge", "2d", "1/3", "2/3", 0.5]], "relaxed_in": "r²SCAN", "before_relaxation": {"source": "a guess, made by putting other elements into another crystal's structure, and relaxing or resizing it with learned potentials", "space_group": "P-62m", "cell": {"a": 6.951, "c": 4.091}, "sites": [["Sc", "3f", 0.4083, 0, 0], ["Mg", "3g", 0.7558, 0, 0.5], ["Ir", "1a", 0, 0, 0], ["Ge", "2d", "1/3", "2/3", 0.5]]}}, "notes_on_the_results": {"notes": ["The relaxed crystal is itself among the listed phases, one built by analogy with a form of Sc₃IrGa₃Ge₂.", "No lower state came from starting with parallel or opposed spins."]}, "run_times": {"relaxation_and_ground_state": ["The learned potential PET-MAD, first guess at the structure, which DFT may not use (9 atoms): 11 s on 4 vCPUs (Intel Xeon).", "r²SCAN single point, 11 runs: from 10 s (9 atoms, 250 k-points, light settings) to 37 s (18 atoms, 5×5×5 k-mesh, spin-polarised, light settings) on 4 vCPUs (AMD EPYC), summing to 3.4 min.", "r²SCAN single point, 3 runs (18 atoms, spin-polarised, light settings): from 29 s to 32 s (both of those: 180 k-points) on 16 vCPUs (AMD EPYC), summing to 90 s.", "r²SCAN relaxation (9 atoms, 243 k-points, 4 steps): 22 s on 4 vCPUs (AMD EPYC).", "r²SCAN single point with band energies (9 atoms, 360 k-points, bands at 134 k-points): 15 s on 16 vCPUs (AMD EPYC).", "r²SCAN single point with density of states (9 atoms, 175 k-points, 1,400-point k-mesh for the density of states): 21 s on 4 vCPUs (AMD EPYC).", "r²SCAN+SOC single point with density of states (9 atoms, 175 k-points, 1,400-point k-mesh for the density of states): 29 s on 16 vCPUs (AMD EPYC).", "Together these used 53 vCPU-minutes."]}}